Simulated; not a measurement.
{"formula": "Rb2NaInBr6", "space_group": "I4/m", "property": "electric field gradients and quadrupole couplings", "method": {"name": "r²SCAN+rVV10", "program": "dft", "known_error": "In our tests on 74 crystals, 83 quadrupole couplings of various elements lay typically 10% from the measured ones, and within 25% four times in five, though small ones can be far off."}, "notes": ["The gradients are for atoms at rest. Vzz is the tensor's principal value of largest size. A coupling is the size of eQVzz/h, for the isotope's tabulated quadrupole moment Q (Stone, IAEA, INDC(NDS)-0833, 2021). A site's number counts its element's sites in the structure's order.", "Spin–orbit coupling is left out, which can move the gradients at and beside In. In our tests it moved some heavy elements' by next to nothing, and Bi's in Bi₂Se₃ by over half.", "The remaining notes are on the crystal's structure and ground state.", "The gap of a halide in r²SCAN+rVV10 is typically 25 to 35% too narrow, by our tests."], "values": {"sites": {"Rb": {"Vzz_1e21_V_per_m2": -2.32, "asymmetry": 0.0, "isotope": "87Rb", "quadrupole_coupling_size_MHz": 7.49, "highest_NQR_line_MHz": 3.74}, "Na": {"Vzz_1e21_V_per_m2": 0.35, "asymmetry": 0.0, "isotope": "23Na", "quadrupole_coupling_size_MHz": 0.882, "highest_NQR_line_MHz": 0.441}, "In": {"Vzz_1e21_V_per_m2": 1.89, "asymmetry": 0.0, "isotope": "115In", "quadrupole_coupling_size_MHz": 35.2, "highest_NQR_line_MHz": 5.87}, "Br1": {"Vzz_1e21_V_per_m2": 23.6, "asymmetry": 0.0, "Vzz_axis": "along c (along its bonds to In and Na)", "isotope": "79Br", "quadrupole_coupling_size_MHz": 176, "highest_NQR_line_MHz": 88.2}, "Br2": {"Vzz_1e21_V_per_m2": 25.7, "asymmetry": 0.07, "Vzz_axis": "at right angles to c (towards a neighbouring In)", "isotope": "79Br", "quadrupole_coupling_size_MHz": 192, "highest_NQR_line_MHz": 95.9}}}, "structure": {"cell": {"a": 7.581, "c": 11.276}, "sites": [["Rb", "4d", 0, 0.5, 0.25], ["Na", "2a", 0, 0, 0], ["In", "2b", 0, 0, 0.5], ["Br", "4e", 0, 0, 0.2604], ["Br", "8h", 0.1994, 0.3174, 0]], "relaxed_in": "r²SCAN+rVV10", "starting_structure": "a calculated one from the Open Quantum Materials Database"}, "ground_state": {"method": "r²SCAN+rVV10", "program": "dft", "energy_above_hull_meV_per_atom": 6, "magnetic_order": "none"}, "notes_on_the_results": {"notes": ["By Löwdin's projections, Br1's p orbital along the axis of Vzz holds 1.69 electrons, and the two across it 1.94 each on average; Br2's p orbital along the axis of Vzz holds 1.68 electrons, and the two across it 1.94 each on average. These counts move charge from anions to cations, so they compare only between sites with like neighbours, and to about 0.03 electron. In our tests such counts followed large changes of a gradient, but not always those of about 10%."]}, "run_times": {"this_property": ["r²SCAN+rVV10 single point with electric field gradients (10 atoms, 5×5×5 k-mesh): 11 s on 4 vCPUs (Intel Xeon).", "r²SCAN+rVV10 single point (10 atoms, 5×5×5 k-mesh): 22 s on 4 vCPUs (Intel Xeon).", "Together these used 2.2 vCPU-minutes."]}}